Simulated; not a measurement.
{"formula": "Eu4OBr6", "space_group": "P6_3mc", "property": "barrier to an ion's migration", "of": {"ion": "Eu", "charge": 2, "mechanism": "vacancy", "path": "the easiest"}, "method": {"name": "r²SCAN+rVV10 in a supercell, on paths from nudged elastic bands in the learned potential PET-OMat", "program": "The DFT code, with UPET 0.3.1 and ASE 3.30 for the paths", "known_error": ""}, "notes": ["The barrier is the least energy, above the lowest form of one isolated vacancy, at which the hops that were found join into an endless path. The energy to make the vacancy, its binding to other defects, and zero-point motion are left out.", "Each energy has its own size correction, for the strain between the defect and its periodic copies, which the potential finds in a cell of 264 atoms. By a sum over point charges, the charge's interaction with its copies makes the barrier too high by about 0.6 eV divided by the static permittivity, which wasn't calculated.", "An element's sites are numbered in the order in which the structure lists them.", "The search follows a limited number of forms and hops, and can miss a lower path.", "Fixed settings of the search for hops, unless a run says otherwise: BFGS relaxes the defect's forms to 0.015 eV/Å or for 150 steps, whichever comes first. Each hop is first relaxed halfway along, in up to 5 of the roomiest ways past the atoms in between. Only hops that may bear on a barrier, and a few more, get a band, by one of those ways. Another way gets one only if its middle lies below that band's top, so a lower way can be missed. A band starts with 5 to 9 images between its ends, and has springs of 1 eV/Å² and the improved tangent. FIRE moves it to 0.3 eV/Å or for 25 steps, and then, with its top image climbing and looser limits for the others, to 0.04 eV/Å or for 80 steps. A band that passes a resting place is split there. A top image that hasn't settled is then moved on its own, by BFGS. A hop is given up if its ends relax to other places, if over 0.12 eV/Å is left on its top image, or if an atom jumps over 2.2 Å between images. In a larger cell BFGS relaxes each form and saddle to 0.01 eV/Å or for 110 steps, with a saddle kept from moving along its unstable mode, or along its band if none is found. It counts as lost there if its fastest atom's distance to one of its 4 nearest neighbours changes by over 0.3 Å. Any band still running 120 minutes into the search is stopped, and so is any relaxation at 180 minutes.", "Fixed settings of the denser bands in PET-OMat: up to 12 hops that still have no saddle, and may decide the easiest path or the barrier that was asked for, get such bands from two starts, and keep the lower. Those have 7 to 35 images between their ends, whatever number the run has set, and springs of 5 eV/Å². FIRE moves them whole for up to 250 steps, and only then do their top images climb, by BFGS. They are given up 220 minutes into the search, and in this potential the search's other two limits on time are 180 minutes longer than usual.", "Fixed settings of DFT's correction of a hop: it takes up to 10 quasi-Newton steps, which start from the potential's force constants and move no atom over 0.2 Å. They end once the next is predicted to change the energy by under 0.02 eV, or 0.06 after the last that is allowed, and that change is added. A saddle whose first forces reach 0.15 eV/Å (rms) is also tested by a step off it, if any step is left.", "The remaining notes are on the crystal's structure and ground state.", "r²SCAN can make the volume of a compound of divalent Eu 5% too small.", "r²SCAN puts europium's filled 4f states too high, so the real gap may be much wider than r²SCAN's.", "r²SCAN+rVV10 can choose the wrong magnetic order, or give one to a crystal that really has none."], "caution": "Some of these results are doubtful; see the notes after them.", "structure": {"cell": {"a": 9.734, "c": 7.421}, "sites": [["Eu", "2b", "1/3", "2/3", 0], ["Eu", "6c", 0.2002, 0.7998, 0.4151], ["O", "2b", "1/3", "2/3", 0.3149], ["Br", "6c", 0.1376, 0.8624, 0.028], ["Br", "6c", 0.4668, 0.5332, 0.7102]], "relaxed_in": "r²SCAN+rVV10", "starting_structure": "a measured one from the Crystallography Open Database"}, "values": {"barrier_eV": 1.78, "path_crosses_the_crystal": "in the ab plane", "hops_calculated_in_DFT": [{"between": "Eu2 and Eu2", "length_Å": 5.85, "direction": "along a", "saddle_above_the_lowest_form_eV": 1.78}, {"between": "Eu2 and Eu2", "length_Å": 5.02, "saddle_above_the_lowest_form_eV": 1.86}], "neighbours_of_the_moving_ion": {"at_the_limiting_saddle": "4 Br at 2.87 to 3.26 Å, 3 more Br at 3.47 to 3.83 Å and 1 O at 4.11 Å", "nearest_other_atom_there": "Eu at 4.24 Å", "nearest_Br_there_had_they_not_moved": "2.17 to 3.61 Å", "nearest_Br_when_it_is_on_its_lattice_site": "7 at 3.06 to 3.34 Å"}, "size_correction_in_the_barrier_eV": 0.01, "by_the_learned_potential_alone": {"barrier_eV": 1.6, "energies_along_the_limiting_hop_without_size_correction_eV": [0.2, 0.52, 1.25, 1.58, 1.26, 1.0, 1.24, 1.58, 1.09, 0.37, 0.2], "limiting_hop_bows_by_Å": 1.6}}, "ground_state": {"method": "r²SCAN+rVV10", "program": "dft", "energy_above_hull_meV_per_atom": 0, "magnetic_order": "ferromagnetic"}, "notes_on_the_results": {"notes": ["The supercell has 66 atoms and repeats every 12.2 Å, with the crystal's lattice held. The vacancy is made by removing Eu²⁺, against a uniform background charge, so no polaron goes with it.", "The potential's own figures, the neighbours at the saddle and the size corrections come from structures that the learned potential PET-OMat relaxed and DFT didn't. The potential was trained on PBE, and has no notion of charge.", "As the potential relaxes it, without DFT, the vacancy is lowest at Eu1. It is 0.21 eV higher at Eu2.", "For the vacancy and the saddle, DFT's energy is that of a structure which the potential relaxed and DFT didn't, since DFT's forces on it were already small. The path also needs 1 other kind of hop, with a lower saddle, which this calculation left to the potential.", "In the potential, and before any correction for the cell's size, the limiting hop has a resting place on the way, 0.58 eV below the saddle.", "The supercell's net moment is 161.0 μB with the vacancy at rest, and 161.0 at the saddle, where the moving Eu has 6.9. Each was started from one pattern of spins, and other states of the spins or orbitals, which weren't searched, could shift the barrier.", "On the potential's vacancy and saddle, r²SCAN+rVV10 found forces of 0.04 eV/Å (rms), for which the change from relaxing, under 0.02 eV, was only estimated.", "Of 8 candidate hops, the potential has a finished band for 6. With no correction for the cell's size, it has the limiting hop's top at 1.58 eV. The lowest hops that this calculation left to the potential are one from Eu1 to Eu2, of 3.81 Å, with its top at 0.88 eV; one from Eu2 to Eu2, of 3.89 Å along a, at 1.27 eV; one from Eu1 to Eu2, of 4.94 Å, at 2.07 eV. Those with no finished band include one from Eu2 to Eu2, of 6.35 Å, whose roughly relaxed middle lies at 3.79 eV.", "Joining hops into one network in all three directions takes 1.86 eV, by a calculation that rests partly on structures which only the potential relaxed. As the potential relaxes it, the path of the 1.86 eV hop bows 2.3 Å, so there may be other ways between its ends, which weren't followed.", "For such a defect a potential can be much farther from DFT than for a simple ion in a salt. To the potential this lattice is squeezed, with a mean pressure of 1.7 GPa, which can shift its own values. PET-OMat takes no spins as input, and learned mostly from parallel ones.", "In the supercell the potential has 1.58 eV for the saddle that limits its own easiest path, and on the same structures, with no atom moved, a second potential, MACE-MPA-0, has 1.69 eV."]}, "run_times": {"this_property": ["The learned potential PET-OMat, relaxations and nudged elastic bands for a vacancy's hops, then single points of the smaller cell in MACE-MPA-0 (65 atoms, at least 6 paths, minima and saddles relaxed again with 263 atoms): 6.5 min on 16 vCPUs (AMD EPYC).", "The learned potential PET-OMat, finite-difference Hessian to precondition DFT's steps, 3 runs (65 atoms): 27 to 30 s each on 4 vCPUs (Intel Xeon), summing to 85 s.", "r²SCAN+rVV10 single point, 4 runs (65 atoms, 1 k-point, spin-polarised, charged cell): 44 to 63 s each on 16 vCPUs (Intel Xeon), summing to 3.5 min.", "Together these used 2.8 vCPU-hours."]}}